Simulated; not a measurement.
{"material": "amorphous SiO₂/largely crystalline HfO₂ with an oxide layer of 75% Dy and 25% Al", "family": "dipole layers between amorphous silica and largely crystalline hafnia", "design": {"dopant": "Dy", "codopant": "Al", "share": 25}, "added_cations_1e14_per_cm2": {"Al": 1.81, "Dy": 5.44}, "method": "Learned potentials made this structure. NEP89 quenched the two films, and PET-MAD relaxed them, and then, with every mass set to 25 u, melted the middle of the stack at 5000 K, held it at 3200 K for 4.5 ps, cooled it to 1400 K in 9 ps and then to 100 K, and relaxed it. r²SCAN in our DFT code at 500 eV (PAW, Γ point, dipole correction) then relaxed it for up to 12 steps, towards 0.12 eV/Å. Atoms tagged 0 stayed where the potentials put them, and those tagged 2 moved as one body. The undoped stacks' and crystalline oxides' values were calculated beforehand in our DFT code, with the same PAW files. A threshold shift is the vacuum step of a blank, which is the same stack with a layer of HfO₂, less this stack's. The learned potential is poor for open 4f shells, so it melted Y in place of Dy, and only the DFT relaxation tells the two apart. There Dy is trivalent, with its 4f electrons held in the core, so their levels are left out of the gap.", "check_against_measurements": "This method missed its check: for six elements, differences between mean shifts were 0.32 V off, where 0.25 was allowed and predicting no change gives 0.44. That supports a large change's direction, and not its size. The other quantities are unchecked. Measured with Al alone, in other stacks: +40 mV for each 10¹⁴/cm² (Suarez-Segovia et al., IEEE Electron Device Letters), and +0.12 V for 0.56 nm of its oxide (Zheng et al., IEEE Transactions on Electron Devices, 2022). Measured with Dy alone, in other stacks: about −0.25 V from a 1 nm cap, of which an unknown share reached the interface (Van Elshocht et al., Journal of Vacuum Science and Technology B 27, 209, 2009).", "limits": "There is no silicon channel, gate metal or fixed charge, and the layer was put at the interface by hand. The potentials have no explicit long-range electrostatics. PET-MAD's energies favour large dipoles more than r²SCAN's do, so it probably exaggerates differences between layers. The slab's free faces can set its gap. The melt's height is fixed by an assumed volume for each oxide, which the added thickness mostly repeats.", "note": "This is one small glass. Its step scatters from glass to glass by 0.6 to 1.2 V, depending on the layer, so only the mean of many is a prediction. A state's shares are as our DFT code divides it among the atoms, and another division would give other shares.", "caution": "Some of these results are doubtful; see the notes after them.", "zero_of_the_shifts": "The blank only adds HfO₂ to HfO₂, which should shift nothing, yet its vacuum step lies 0.26 ± 0.05 V from that of the stack with no layer, for an unknown cause. So the zero of these shifts is unsure by about that much, and those from the blank were mostly more negative than the measured ones.", "threshold_shift_of_all_cells_V": {"mean": -0.287, "standard_error": 0.082, "cells": 128, "mean_from_the_stack_with_no_layer": -0.023}, "r2SCAN": {"vacuum_step_hafnia_less_silica_eV": -1.532, "slab_gap_eV": 4.183, "highest_filled_state_shares": {"O": 0.95, "Si": 0.04, "Hf": 0.0, "Dy": 0.01, "Al": 0.0}, "lowest_empty_state_shares": {"O": 0.38, "Si": 0.0, "Hf": 0.62, "Dy": 0.0, "Al": 0.0}, "threshold_shift_V": 0.798, "largest_force_left_eV_per_angstrom": 0.1, "dopants": {"Al": {"effective_coordination_number": 3.93, "oxygen_bond_angstrom": 1.772, "share_of_its_oxygens_on_Si": 0.38, "share_of_its_oxygens_on_Hf": 0.5}, "Dy": {"effective_coordination_number": 5.29, "oxygen_bond_angstrom": 2.263, "share_of_its_oxygens_on_Si": 0.46, "share_of_its_oxygens_on_Hf": 0.58}}, "Si_O_Si_bridges": 40, "oxygens_on_one_Si": 16, "O_O_bonds": 0}, "structure_from_the_learned_potentials": {"cell_angstrom": [10.5, 10.5, 29.0], "elements": "O O Si O O O O O O O Si O O O Si Si O O Si Si O O Si Si O O Si O Si Si O Si Si Si Si Si O Si Si O Si O Si O O O O O Si O O O O O O Si O O O O O O O Si O O Si O O O O O O Hf Hf Hf O O O Hf O O O O O Hf O O O Hf Hf Hf O O O Hf O O O O O Hf O O O O O O O Hf O O O O Hf O Hf O O Hf Hf O O O Hf O O O O O Hf O Hf Hf Hf Hf O Hf O O O Hf O Hf Dy Dy O O O O Dy O O O O Dy Al Al Dy Dy O O O O", "tags": "10100010110100101111011010000011100011111111101011110000100000100001011122112221211122111112122221211212212122121111121221112222222111121112222111111111111111111111", "positions_angstrom": [[8.48, 8.808, 10.062], [10.096, 2.97, 6.122], [1.23, 9.684, 11.342], [10.276, 7.886, 8.245], [8.275, 9.634, 7.602], [0.673, 5.413, 7.364], [6.703, 4.806, 13.5], [6.567, 9.819, 5.457], [0.656, 5.916, 9.679], [1.606, 0.397, 12.324], [7.968, 6.648, 6.471], [4.417, 4.221, 12.434], [10.433, 0.871, 7.667], [6.603, 4.826, 8.463], [8.749, 8.934, 11.627], [10.237, 1.318, 6.112], [6.29, 2.34, 13.115], [1.594, 2.799, 13.095], [0.713, 4.13, 12.639], [3.286, 5.036, 11.586], [8.426, 7.992, 5.615], [1.911, 5.22, 12.411], [6.01, 3.777, 12.418], [3.906, 7.888, 8.021], [6.565, 3.836, 10.903], [9.047, 0.356, 5.488], [1.273, 0.52, 8.498], [5.052, 3.951, 6.642], [8.095, 9.594, 5.989], [8.754, 8.41, 8.554], [0.061, 3.812, 11.16], [3.886, 8.127, 11.092], [3.174, 2.611, 9.798], [2.573, 0.771, 5.958], [4.541, 2.48, 7.092], [5.128, 10.182, 6.122], [2.383, 8.588, 11.459], [1.049, 7.351, 16.388], [2.611, 1.626, 12.621], [8.406, 7.64, 12.552], [7.021, 5.167, 10.018], [7.988, 10.176, 12.307], [5.588, 5.645, 16.686], [3.464, 1.845, 11.227], [0.517, 8.645, 15.5], [2.347, 10.496, 7.393], [10.106, 4.591, 13.698], [4.578, 6.407, 7.872], [10.048, 4.654, 9.864], [8.951, 0.177, 15.592], [6.405, 6.443, 10.746], [8.63, 5.329, 10.184], [7.896, 7.128, 8.04], [5.435, 1.147, 6.804], [3.135, 2.264, 6.296], [9.962, 4.317, 7.084], [3.715, 1.233, 13.768], [4.354, 2.448, 8.699], [2.32, 7.533, 7.782], [6.473, 6.124, 6.114], [8.878, 5.3, 6.361], [1.109, 0.936, 5.277], [4.111, 8.448, 9.522], [0.96, 6.769, 8.258], [9.624, 3.639, 8.531], [4.681, 8.892, 7.007], [5.628, 5.337, 7.265], [1.848, 1.928, 9.15], [3.78, 10.468, 5.198], [10.348, 9.105, 11.938], [2.618, 7.438, 16.731], [1.02, 10.057, 9.767], [5.699, 5.642, 21.791], [6.954, 2.14, 23.373], [8.703, 3.626, 18.159], [5.94, 2.096, 19.469], [8.422, 5.644, 21.978], [5.7, 2.141, 21.79], [5.662, 0.391, 23.747], [3.115, 7.325, 18.639], [5.66, 7.397, 23.747], [7.227, 2.269, 17.642], [2.166, 2.396, 18.924], [8.758, 6.882, 15.769], [0.407, 3.893, 23.739], [9.538, 7.393, 22.266], [4.602, 5.868, 18.021], [9.625, 7.495, 20.133], [6.92, 0.242, 19.217], [3.039, 0.47, 18.712], [7.808, 0.266, 17.262], [6.956, 9.139, 23.373], [4.573, 0.501, 20.181], [3.174, 2.143, 21.987], [5.702, 9.138, 21.789], [9.537, 3.892, 22.265], [0.408, 0.392, 23.74], [6.273, 1.038, 15.498], [8.424, 9.142, 21.979], [4.654, 3.875, 19.885], [9.3, 5.547, 18.377], [4.286, 7.395, 22.277], [5.007, 8.801, 12.049], [8.104, 7.391, 23.796], [2.849, 3.893, 23.799], [4.606, 7.245, 20.175], [5.661, 3.895, 23.748], [2.459, 1.205, 16.57], [8.101, 3.893, 23.791], [1.699, 9.141, 23.372], [10.068, 3.812, 19.982], [0.407, 7.392, 23.74], [6.863, 8.908, 17.087], [8.809, 3.998, 16.1], [6.027, 5.612, 19.644], [6.962, 5.644, 17.57], [0.439, 1.907, 19.756], [0.45, 5.637, 21.783], [4.201, 9.138, 18.461], [1.7, 5.64, 23.371], [6.956, 5.643, 23.372], [1.712, 7.618, 19.987], [1.727, 0.273, 20.201], [7.194, 3.86, 19.639], [9.537, 0.393, 22.267], [3.172, 9.145, 21.987], [2.848, 0.393, 23.802], [3.173, 5.644, 21.985], [0.447, 2.14, 21.785], [8.103, 0.391, 23.794], [4.288, 0.393, 22.278], [9.697, 0.348, 20.206], [8.535, 7.383, 17.846], [0.321, 9.178, 19.609], [5.798, 9.102, 19.672], [4.288, 3.895, 22.276], [1.534, 9.723, 18.024], [4.23, 0.95, 15.714], [5.459, 6.802, 15.597], [0.449, 9.138, 21.785], [8.42, 2.142, 21.978], [1.701, 2.142, 23.371], [2.846, 7.393, 23.8], [0.388, 5.9, 19.619], [8.961, 8.698, 14.503], [6.044, 0.082, 13.115], [9.23, 9.428, 18.008], [0.765, 5.894, 15.771], [3.032, 4.188, 10.202], [4.618, 1.772, 17.894], [6.329, 6.945, 12.803], [5.193, 4.145, 16.198], [7.035, 7.457, 19.399], [9.878, 1.898, 17.948], [3.885, 6.528, 11.416], [0.5, 0.2, 16.452], [9.708, 5.312, 15.274], [5.744, 8.535, 15.753], [6.969, 3.138, 15.189], [3.418, 3.826, 17.994], [4.357, 9.572, 15.6], [2.103, 5.387, 18.745], [0.234, 7.416, 17.854], [6.689, 8.787, 14.297]]}, "structure_after_r2SCAN": {"cell_angstrom": [10.5, 10.5, 29.0], "elements": "O O Si O O O O O O O Si O O O Si Si O O Si Si O O Si Si O O Si O Si Si O Si Si Si Si Si O Si Si O Si O Si O O O O O Si O O O O O O Si O O O O O O O Si O O Si O O O O O O Hf Hf Hf O O O Hf O O O O O Hf O O O Hf Hf Hf O O O Hf O O O O O Hf O O O O O O O Hf O O O O Hf O Hf O O Hf Hf O O O Hf O O O O O Hf O Hf Hf Hf Hf O Hf O O O Hf O Hf Dy Dy O O O O Dy O O O O Dy Al Al Dy Dy O O O O", "tags": "10100010110100101111011010000011100011111111101011110000100000100001011122112221211122111112122221211212212122121111121221112222222111121112222111111111111111111111", "positions_angstrom": [[8.408, 8.816, 10.039], [10.096, 2.97, 6.122], [1.192, 9.604, 11.307], [10.276, 7.886, 8.245], [8.275, 9.634, 7.602], [0.673, 5.413, 7.364], [6.706, 4.662, 13.441], [6.567, 9.819, 5.457], [0.65, 5.922, 9.676], [1.523, 0.319, 12.307], [7.968, 6.648, 6.471], [4.43, 4.168, 12.355], [10.433, 0.871, 7.667], [6.603, 4.826, 8.463], [8.715, 8.817, 11.594], [10.237, 1.318, 6.112], [6.247, 2.208, 12.979], [1.551, 2.723, 13.043], [0.691, 4.052, 12.558], [3.271, 4.988, 11.553], [8.426, 7.992, 5.615], [1.904, 5.138, 12.396], [6.007, 3.671, 12.329], [3.906, 7.888, 8.021], [6.602, 3.751, 10.836], [9.047, 0.356, 5.488], [1.273, 0.52, 8.498], [5.052, 3.951, 6.642], [8.095, 9.594, 5.989], [8.754, 8.41, 8.554], [0.108, 3.74, 11.059], [3.864, 8.075, 11.072], [3.14, 2.604, 9.753], [2.573, 0.771, 5.958], [4.541, 2.48, 7.092], [5.128, 10.182, 6.122], [2.365, 8.535, 11.432], [0.908, 7.278, 16.128], [2.546, 1.552, 12.536], [8.328, 7.508, 12.47], [7.03, 5.123, 10.011], [8.014, 10.035, 12.381], [5.43, 5.42, 16.404], [3.385, 1.793, 11.153], [0.38, 8.588, 15.276], [2.347, 10.496, 7.393], [10.001, 4.464, 13.528], [4.578, 6.407, 7.872], [10.052, 4.65, 9.841], [8.768, 0.106, 15.385], [6.361, 6.354, 10.753], [8.636, 5.317, 10.188], [7.896, 7.128, 8.04], [5.435, 1.147, 6.804], [3.135, 2.264, 6.296], [9.962, 4.317, 7.084], [3.686, 1.165, 13.628], [4.354, 2.448, 8.699], [2.32, 7.533, 7.782], [6.473, 6.124, 6.114], [8.878, 5.3, 6.361], [1.109, 0.936, 5.277], [4.114, 8.441, 9.518], [0.96, 6.769, 8.258], [9.624, 3.639, 8.531], [4.681, 8.892, 7.007], [5.628, 5.337, 7.265], [1.814, 1.951, 9.094], [3.78, 10.468, 5.198], [10.322, 8.952, 11.846], [2.479, 7.344, 16.467], [1.03, 10.037, 9.748], [5.52, 5.435, 21.476], [6.775, 1.933, 23.057], [8.574, 3.457, 17.925], [5.787, 1.92, 19.225], [8.243, 5.437, 21.662], [5.52, 1.933, 21.475], [5.483, 0.184, 23.432], [2.959, 7.089, 18.359], [5.481, 7.19, 23.431], [7.098, 2.114, 17.391], [2.046, 2.214, 18.73], [8.58, 6.736, 15.576], [0.228, 3.685, 23.424], [9.359, 7.185, 21.95], [4.429, 5.642, 17.716], [9.451, 7.297, 19.812], [6.766, 0.09, 18.996], [2.867, 0.284, 18.466], [7.591, 0.097, 17.024], [6.777, 8.932, 23.057], [4.413, 0.294, 19.885], [2.995, 1.936, 21.671], [5.523, 8.93, 21.474], [9.357, 3.685, 21.949], [0.229, 0.184, 23.424], [6.148, 0.822, 15.33], [8.245, 8.934, 21.663], [4.48, 3.668, 19.569], [9.188, 5.369, 18.079], [4.107, 7.188, 21.962], [4.991, 8.726, 12.024], [7.924, 7.183, 23.48], [2.669, 3.685, 23.484], [4.437, 7.039, 19.861], [5.481, 3.687, 23.432], [2.312, 1.209, 16.321], [7.922, 3.685, 23.476], [1.52, 8.934, 23.057], [9.908, 3.608, 19.688], [0.227, 7.185, 23.424], [6.517, 8.76, 17.029], [8.727, 3.84, 15.888], [5.852, 5.399, 19.359], [6.802, 5.397, 17.29], [0.292, 1.701, 19.461], [0.271, 5.429, 21.468], [3.977, 8.944, 18.194], [1.521, 5.433, 23.056], [6.776, 5.435, 23.057], [1.552, 7.417, 19.692], [1.572, 0.06, 19.946], [7.046, 3.68, 19.403], [9.358, 0.186, 21.951], [2.992, 8.938, 21.671], [2.668, 0.186, 23.486], [2.993, 5.437, 21.67], [0.268, 1.933, 21.469], [7.924, 0.184, 23.479], [4.109, 0.186, 21.962], [9.534, 0.146, 19.882], [8.373, 7.192, 17.642], [0.148, 8.982, 19.288], [5.64, 8.904, 19.312], [4.109, 3.688, 21.96], [1.302, 9.663, 17.716], [4.104, 0.803, 15.554], [5.298, 6.622, 15.354], [0.27, 8.93, 21.469], [8.241, 1.934, 21.663], [1.522, 1.935, 23.056], [2.667, 7.185, 23.484], [0.256, 5.708, 19.326], [8.832, 8.602, 14.378], [6.015, -0.042, 13.057], [8.992, 9.205, 17.707], [0.61, 5.837, 15.491], [3.004, 4.176, 10.158], [4.489, 1.567, 17.634], [6.248, 6.813, 12.818], [5.04, 3.923, 15.907], [6.868, 7.213, 19.164], [9.762, 1.731, 17.656], [3.854, 6.482, 11.394], [0.354, 0.191, 16.144], [9.556, 5.201, 15.073], [5.502, 8.365, 15.613], [6.896, 2.938, 15.044], [3.243, 3.588, 17.663], [4.153, 9.426, 15.366], [1.93, 5.176, 18.408], [0.098, 7.293, 17.598], [6.579, 8.646, 14.258]]}, "notes_on_the_results": {"known_limit": "Where our DFT code holds a lanthanide's 4f shell in the core, it uses pslibrary's PAW files with an added f projector. That projector was set by agreement with VASP, so a repeat in VASP isn't wholly independent. "}, "run_times": ["melt and quench of 2 cells with the learned potential PET-MAD, 64 runs (164 atoms): 2,226 to 5,604 s each on 4 vCPUs (AMD EPYC, Intel Xeon).", "r²SCAN relaxation in our DFT code, 128 runs (164 atoms): 126 to 999 s each on 16 vCPUs (AMD EPYC, Intel Xeon).", "HSE06 single point in our DFT code, 4 runs (164 atoms): 630 to 1,630 s each on 16 vCPUs (AMD EPYC, Intel Xeon)."]}